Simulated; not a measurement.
{"formula": "BaNbRuAs2", "space_group": "I-4m2", "property": "orbital make-up of the electronic states", "method": {"name": "r²SCAN, with Löwdin's projections of the states", "program": "our DFT code", "known_error": "In our tests on 61 crystals, our DFT code and VASP agreed within 0.05 eV on a centre and 1 point on a share nine times in ten, but another choice of orbitals often changes a share by 10 to 60% of itself, and typically moves a centre by 0.1 eV, or by 0.3 for an early metal's d and 0.7 for a metal's p."}, "notes": ["Our DFT code projects the states on free atoms' orbitals, made orthogonal by Löwdin's method, and our own script averages over energy, so counts and shares are approximate.", "A shell's centre is the mean energy of the middle 80% of its filled states, over all its element's atoms, and its marks are the means around their 10% and 90% points. Its count includes its share of the bonds, so a formally empty shell has one too.", "Energies are from the Fermi level, and states are counted down to −12 eV, or −17 for Ba 5p, Nb 4d, As 4s and As 4p. A shell may have gaps between its marks, so its centre is a mean and needn't be a level. Weight in a distant band can pull a mark far out, and the centre too.", "Densities of states are of both spins, and are converged to about 5%, except beside narrow peaks and in dips. Those at the Fermi level are averaged over about 0.1 eV, so beside a steep edge they take in its tail.", "The rest of the states lies in shells that aren't named, such as most elements' outer s, or in no orbital, as between the atoms. Most metals' empty p shells aren't projected on, so their neighbours' counts and shares take in part of that weight.", "The empty d shell of Ba is projected on for the shares, and not for the counts.", "The d shell of Ba is wide enough to take in part of the neighbours' states, so its weight at the Fermi level can be too high.", "These states are calculated without spin–orbit coupling, which would split Ba 5p."], "values": {"filled_shells": {"Ba 5p": {"electrons_per_atom": 6.0, "centre_eV": -14.38, "lower_mark_eV": -14.8, "upper_mark_eV": -13.5}, "Nb 4d": {"electrons_per_atom": 4.3, "centre_eV": -2.88, "lower_mark_eV": null, "upper_mark_eV": -0.6}, "Ru 4d": {"electrons_per_atom": 7.4, "centre_eV": -2.53, "lower_mark_eV": -4.7, "upper_mark_eV": -0.7}, "As 4s": {"electrons_per_atom": 1.6, "centre_eV": -11.57, "lower_mark_eV": -12.3, "upper_mark_eV": -8.2}, "As 4p": {"electrons_per_atom": 3.9, "centre_eV": -3.72, "lower_mark_eV": -5.1, "upper_mark_eV": -1.7}}, "states_at_the_fermi_level_per_eV_per_atom": 0.51, "mean_states_per_eV_per_atom_in_ranges_from_the_fermi_level": {"−1.5 to 0 eV": 0.49, "−0.3 to 0 eV": 0.41, "0 to 0.3 eV": 0.44, "0 to 1.5 eV": 0.75}, "shares_at_the_fermi_level_percent": {"Ru 4d": 36, "Nb 4d": 35, "As 4p": 14, "Ba 5d": 9, "As 4s": 1, "the rest": 5}, "states_at_the_fermi_level_per_eV_per_atom_of_its_element": {"Ba 5d": 0.23, "Nb 4d": 0.91, "Ru 4d": 0.92, "As 4s": 0.017, "As 4p": 0.18}}, "structure": {"cell": {"a": 4.007, "c": 14.042}, "sites": [["Ba", "2a", 0, 0, 0], ["Nb", "2c", 0, 0.5, 0.25], ["Ru", "2d", 0, 0.5, 0.75], ["As", "4e", 0, 0, 0.364]], "relaxed_in": "r²SCAN", "starting_structure": "a calculated one from the Alexandria database"}, "ground_state": {"method": "r²SCAN", "program": "our DFT code", "energy_above_hull_meV_per_atom": 66, "magnetic_order": "none"}, "notes_on_the_results": {"notes": ["Part of Nb 4d lies far down, among the s bands, which pull its lower mark down to −6.8 eV, so that isn't given as a value.", "Within 1.5 eV of the Fermi level the density of states, per eV and atom and averaged over about 0.1 eV, is highest (1.39) at +0.55 eV. It stays above half of that from +0.38 to +1.03 eV. Within 1.5 eV of the Fermi level it is lowest (0.32) at +0.25 eV."]}, "run_times": {"this_property": ["Our DFT code, r²SCAN single point with density of states, 2 runs (5 atoms, 9×9×9 k-mesh, 17×17×17 k-mesh for the density of states): 19 to 22 s each on 16 vCPUs (AMD EPYC).", "Of these, the runs added for the analysis of the shells (methods run: r²SCAN) used 5.9 vCPU-minutes.", "Of these, the runs added for the analysis of the Fermi level (methods run: r²SCAN) used 5.1 vCPU-minutes.", "A calculation may also rest on runs that weren't added for it."]}}